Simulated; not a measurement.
{"formula": "NaTbSe2", "space_group": "R-3m", "property": "Seebeck coefficient against doping and temperature", "of": {"carriers": "holes"}, "method": {"name": "Boltzmann equation at a constant relaxation time, on r²SCAN's bands with spin–orbit coupling and without rVV10", "program": "VASP 6.6.1 and BoltzTraP2 26.3.1", "known_error": "In our only tests with gaps over 1 eV in r²SCAN, on three oxides and TiCoSb, whose gaps reach 2.2 eV, it fell short of all 14 measured coefficients, typically by a third."}, "notes": ["The bands are VASP's, with its own PAW files, since our DFT code can't give spin–orbit coupling with the PAW files that we made to hold 4f in the core. So their gap without the coupling can differ from the ground state's.", "BoltzTraP2 interpolated the bands from 299 k-points that symmetry leaves distinct, and misses further points near the edges by about 1 meV.", "Each mass is that of one parabolic band with as many holes and the same conductivity or Seebeck coefficient.", "The values without an axis are for grains of all orientations side by side.", "While one sign of carrier conducts, the coefficient depends on how the relaxation time changes with energy, and not on its length. The second set of values has scattering in proportion to the density of states, which in doped crystals missed measurements by more, nearly always falling short, and sometimes had the wrong sign.", "Doping only moves the Fermi level in the static crystal's bands, which is crude at 10²¹ per cm³. Phonon drag and polarons are left out, and whether the crystal can be so doped or so heated isn't calculated.", "The remaining notes are on the crystal's structure and ground state.", "Tb is calculated as trivalent, with its 4f electrons held in the core, so their moment and levels are left out. Its PAW file is pslibrary's, regenerated with an added f projector that was set by agreement with VASP.", "The gap in r²SCAN+rVV10 is usually too narrow, but the 4f levels that are left out, above all Pr's and Tb's, can really lie inside a wide gap, and make the real one narrower still."], "values": {"net_doping_per_cm3": [1e+18, 1e+19, 1e+20, 1e+21], "seebeck_coefficient_microvolt_per_K": {"300 K": [463, 273, 136, 46], "600 K": [607, 411, 231, 89], "900 K": [680, 482, 291, 126]}, "seebeck_coefficient_with_scattering_by_density_of_states_microvolt_per_K": {"300 K": [372, 183, 44, 25], "600 K": [496, 301, 130, 46], "900 K": [576, 379, 195, 67]}, "seebeck_coefficient_by_axis_microvolt_per_K": {"a": {"300 K": [456, 266, 126, 46], "600 K": [597, 401, 224, 90], "900 K": [674, 477, 287, 128]}, "c": {"300 K": [527, 339, 190, 45], "600 K": [656, 459, 266, 86], "900 K": [701, 503, 306, 117]}}, "conductivity_over_relaxation_time_1e18_per_ohm_m_s": {"300 K": [0.04, 0.39, 3.1, 23], "600 K": [0.03, 0.29, 2.7, 22], "900 K": [0.025, 0.25, 2.4, 21]}, "conductivity_over_relaxation_time_by_axis_1e18_per_ohm_m_s": {"a": {"300 K": [0.055, 0.52, 3.9, 27], "600 K": [0.037, 0.37, 3.4, 26], "900 K": [0.031, 0.31, 2.9, 24]}, "c": {"300 K": [0.012, 0.12, 1.4, 16], "600 K": [0.014, 0.14, 1.5, 15], "900 K": [0.014, 0.14, 1.5, 13]}}, "fermi_level_below_the_valence_band_top_eV": {"300 K": [-0.07, -0.01, 0.08, 0.25], "600 K": [-0.22, -0.1, 0.03, 0.24], "900 K": [-0.4, -0.22, -0.03, 0.22]}, "conductivity_mass_in_electron_masses": {"300 K": [0.7, 0.73, 0.92, 1.2], "600 K": [0.95, 0.96, 1.0, 1.3], "900 K": [1.1, 1.1, 1.2, 1.4]}, "seebeck_mass_in_electron_masses": {"300 K": [0.79, 0.82, 1.1, 1.5], "600 K": [1.2, 1.2, 1.4, 1.6], "900 K": [1.4, 1.4, 1.5, 1.6]}, "highest_power_factor_over_relaxation_time_1e10_W_per_m_K2_s": {"300 K": 7.5, "600 K": 20, "900 K": 33}, "doping_at_that_power_factor_per_cm3": {"300 K": 4e+20, "600 K": 4e+20, "900 K": 7e+20}, "seebeck_coefficient_at_that_power_factor_microvolt_per_K": {"300 K": 89, "600 K": 135, "900 K": 145}, "with_a_coefficient_of_at_least_100_microvolt_per_K": {"highest_power_factor_over_relaxation_time_1e10_W_per_m_K2_s": {"300 K": 7.3}, "doping_at_that_power_factor_per_cm3": {"300 K": 3e+20}, "seebeck_coefficient_at_that_power_factor_microvolt_per_K": {"300 K": 100}}, "gap_of_these_bands_eV": 2.04}, "structure": {"cell": {"a": 4.122, "c": 20.594}, "sites": [["Na", "3a", 0, 0, 0], ["Tb", "3b", 0, 0, 0.5], ["Se", "6c", 0, 0, 0.2446]], "relaxed_in": "r²SCAN+rVV10", "starting_structure": "a calculated one from the Materials Project"}, "ground_state": {"method": "r²SCAN+rVV10", "program": "our DFT code", "energy_above_hull_meV_per_atom": 0, "magnetic_order_without_4f_moments": "none"}, "notes_on_the_results": {"notes": ["The bands have a gap of 2.04 eV, against a gap of 2.20 eV without spin–orbit coupling. The 4f electrons of Tb are held in the core. That leaves out their moments, which would scatter the carriers, and their levels, which may lie in the gap and trap them.", "Within 0.3 eV of their top, the valence bands have maxima at Γ (one valley) and at Γ (one valley, 0.09 eV lower).", "The highest power factor is sought among the dopings of 10¹⁷ to 10²¹ per cm³ that give the coefficient the carriers' own sign, and leave the Fermi level within 0.5 eV of the gap. At 300 K its coefficient is under 100 μV/K in size, so the carriers' own conduction of heat would leave a poor thermoelectric."]}, "run_times": {"this_property": ["VASP, r²SCAN single point, 2 runs (4 atoms): 34 s (49 k-points, light settings) and 67 s (196 k-points) on 4 vCPUs (AMD EPYC).", "VASP, r²SCAN single point with band energies (4 atoms, 108 k-points, bands at 77 k-points): 2.4 min on 4 vCPUs (AMD EPYC).", "VASP, r²SCAN+SOC single point with band energies, 3 runs (4 atoms, 108 k-points): from 5.7 min (bands at 48 k-points) to 7.8 min (bands at 155 k-points) on 16 vCPUs (Intel Xeon), summing to 21 min.", "BoltzTraP2, band interpolation and Boltzmann transport (4 atoms, 4 bands, 299 irreducible k-points): 4 s on 4 vCPUs (Intel Xeon).", "BoltzTraP2, band interpolation and search for valleys (4 atoms, 4 bands, 299 irreducible k-points): 3 s on 4 vCPUs (Intel Xeon).", "Together these used 5.9 vCPU-hours."]}}